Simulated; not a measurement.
{"formula": "CaAu2Si2", "space_group": "I4/mmm", "property": "surface energy and work function", "of": {"face": "(0 0 1)", "termination": "half a plane of Au, with Si at 1.36 Å beneath it as cut"}, "method": {"name": "r²SCAN on a slab", "program": "dft", "known_error": "In our r²SCAN tests, work functions were 0.2 eV too low on average and up to 0.7 (37 faces of 16 crystals), and five elements' mean surface energies within 21% of measurement; compounds' are untested."}, "notes": ["The surface stress is rough: in our test on one face of a metal, it went from 0.8 to 1.9 N/m with the mesh and the thickness.", "The cut leaves half of one plane on each side, and a face that ends in a whole plane can have very different values.", "The cut breaks 21.3 Au–Au (3.06 Å), 21.3 Au–Si (2.56 Å) and 21.3 Ca–Au (3.32 Å) bonds per nm², for the two new faces together.", "The slab is bare and stoichiometric. A learned potential (PET-OMat) chose its cut and starting positions, from which r²SCAN relaxed it. A reconstruction may have been missed, and no other thickness was tried.", "The values leave out spin–orbit coupling."], "values": {"surface_energy_J_per_m2": 1.18, "work_function_eV": 4.41, "tensile_surface_stress_averaged_over_directions_N_per_m": -0.8, "outer_atoms_move_out_from_slab_middle_A": {"Au": -0.43}}, "structure": {"cell": {"a": 4.329, "c": 10.056}, "sites": [["Ca", "2a", 0, 0, 0], ["Au", "4d", 0, 0.5, 0.25], ["Si", "4e", 0, 0, 0.3851]], "relaxed_in": "r²SCAN", "starting_structure": "a calculated one from the Materials Project", "slab": {"atoms": 15, "thickness_A": 15.1, "surface_cell": {"a": 4.33, "b": 4.33, "gamma": 90.0}}}, "ground_state": {"method": "r²SCAN", "program": "dft", "energy_above_hull_meV_per_atom": 0, "magnetic_order": "none"}, "notes_on_the_results": {"notes": ["Another cut of this face gives 1.34 J/m², as the mean of its two sides."]}, "run_times": {"this_property": ["The learned potential PET-OMat, first guess at the structure, which DFT may not use (5 atoms): 10 s on 4 vCPUs (AMD EPYC).", "The learned potential PET-OMat, screening and relaxations of candidate slabs, 3 runs (at most 112 atoms): from 34 s (1 face) to 2.2 min (12 faces) on 16 vCPUs (Intel Xeon), summing to 3.6 min.", "r²SCAN relaxation in a fixed cell, 5 runs (cell with vacuum): from 16 s (15 atoms, 81 k-points, 4 steps) to 69 s (30 atoms, 45 k-points, 5 steps) on 16 vCPUs (AMD EPYC), summing to 3.6 min.", "r²SCAN single point, 7 runs: from 20 s (10 atoms, 1,105 k-points) to 91 s (30 atoms, 91 k-points, cell with vacuum) on 16 vCPUs (AMD EPYC), summing to 5.3 min.", "r²SCAN single point, 3 runs (5 atoms): from 15 s (13×13×13 k-mesh) to 56 s (2,275 k-points) on 4 vCPUs (AMD EPYC), summing to 1.8 min.", "Together these used 3.5 vCPU-hours.", "These runs were for 5 cuts of its faces together."]}}